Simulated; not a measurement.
{"formula": "Ti3Pd4Sb4", "space_group": "I-42m", "property": "Pockels effect", "method": {"name": "r²SCAN perturbation theory for χ⁽²⁾, the Raman tensors, the Born charges and the vibrations at Γ, in a clamped cell at 0 K and at low optical frequency", "program": "The DFT code for the response and the vibrations for the crystal's structure, with our own scripts for combining those by Veithen, Gonze and Ghosez's formula", "known_error": "In our tests on three crystals whose gaps in r²SCAN are under 1.5 eV, CdSe's r was 0.9 times the measured one, GaAs's 1.4 times, and CuCl's had the wrong sign."}, "notes": ["r is in Voigt's notation, with x, y and z along a, b and c. Symmetry gives the entries that aren't listed, and all change sign in the inverted crystal.", "Each largest value is over all polarisations of the light and directions of the field. The field's sense, which isn't given, is the one that makes r positive, and its parts' signs follow that.", "A field E changes the refractive index n by −n³rE/2.", "A direction in square brackets is a lattice vector's.", "The values leave out spin–orbit coupling."], "caution": "The crystal's structure or ground state is in some doubt; see the notes after the results.", "structure": {"cell": {"a": 6.179, "c": 12.173}, "sites": [["Ti", "2a", 0, 0, 0], ["Ti", "4d", 0, 0.5, 0.25], ["Pd", "8i", 0.2358, 0.2358, 0.1293], ["Sb", "4c", 0, 0.5, 0], ["Sb", "4e", 0, 0, 0.2635]], "relaxed_in": "r²SCAN", "starting_structure": "a calculated one from the Open Quantum Materials Database"}, "values": {"largest_r_pm_per_V": 0.04, "largest_n3r_pm_per_V": 3.62, "largest_n3r_over_the_permittivity_along_the_field_pm_per_V": 0.15, "of_the_largest_r": {"light_polarised": "along [110]", "field": "along c", "electrons_part_pm_per_V": -0.49, "ions_part_pm_per_V": 0.52, "clamped_permittivity_along_the_field": 23.8, "vibrations_that_give_most": [{"frequency_cm-1": 230, "part_pm_per_V": 0.58, "kinetic_energy": "70% on Ti and 25% on Pd"}]}, "r_pm_per_V": {"r63": -0.04, "r41": 0.02}, "electrons_parts_pm_per_V": {"r63": 0.49, "r41": 0.49}, "ions_parts_pm_per_V": {"r63": -0.52, "r41": -0.48}, "refractive_indices_for_light_polarised": {"across c": 4.511, "along c": 4.468}}, "ground_state": {"method": "r²SCAN", "program": "dft", "energy_above_hull_meV_per_atom": 0, "magnetic_order": "none"}, "notes_on_the_results": {"notes": ["The electrons' response keeps r²SCAN's own gap, which is about 0.8 eV on its k-mesh, though a mesh can miss the band edges. The cell is clamped, as above its acoustic resonances, so the part that a piezoelectric strain adds is left out.", "The product n³r is largest for about the same light and field as r.", "The ratio of n³r to the clamped permittivity along the field is largest for about the same light and field as r.", "The largest r is a small remainder of larger parts that nearly cancel, so in proportion it's less sure than usual, and may depend much on the structure.", "The structure was relaxed with older ones.", "The remaining notes are on the crystal's structure and ground state.", "Without spin–orbit coupling, a narrow gap in r²SCAN of a compound of Sb, Te, Hg or Tl can be too wide as well as too narrow."]}, "run_times": {"this_property": ["r²SCAN DFPT Γ-point phonons, permittivity and Born charges with their ground state (11 atoms, 5×5×5 k-mesh, further k-points of its own for the field's response): 50 s on 16 vCPUs (Intel Xeon).", "r²SCAN DFPT Raman tensors and χ⁽²⁾ with their ground state (11 atoms, 4×4×4 k-mesh, further k-points of its own for the field's response): 7.7 min on 16 vCPUs (Intel Xeon).", "Together these used 2.3 vCPU-hours."]}}